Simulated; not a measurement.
{"formula": "BaAu2Zn2", "space_group": "I4/mmm", "property": "electron–phonon coupling and superconductivity", "method": {"name": "An attempt at harmonic phonons and their coupling to the electrons by linear response in PBEsol, with spin–orbit coupling, and then at the isotropic Eliashberg equations, with an assumed μ* of 0.13, the conventional value (arXiv:cond-mat/9604124), which we take at the phonons' root mean square energy", "program": "dft"}, "notes": ["The DFT code relaxed the crystal again in PBEsol, where its volume is 3.4% smaller and its cell's proportions change by 5%. Linear response gave its harmonic phonons and their coupling to the electrons, with spin–orbit coupling, on a mesh that stands for a supercell 13 Å wide. The electrons' smearing of 0.4 eV, with which the phonons were calculated, can hide a weak charge-density wave. For the sums over the Fermi surface, the phonons and their coupling were interpolated onto a much denser mesh.", "The second relaxation has no spin–orbit coupling.", "It's in PBEsol since we don't run r²SCAN's linear response with spin–orbit coupling."], "caution": "Some of these results are doubtful; see the notes after them.", "structure": {"cell": {"a": 4.463, "c": 11.475}, "sites": [["Ba", "2a", 0, 0, 0], ["Au", "4e", 0, 0, 0.3723], ["Zn", "4d", 0, 0.5, 0.25]], "relaxed_in": "r²SCAN", "starting_structure": "a calculated one from the Open Quantum Materials Database"}, "values": {"electron_phonon_coupling_lambda": null, "superconducting_temperature_K": null}, "ground_state": {"method": "r²SCAN", "program": "dft", "energy_above_hull_meV_per_atom": 13, "magnetic_order": "none"}, "notes_on_the_results": {"notes": ["No value is given. In PBEsol it has an imaginary harmonic phonon, of 0.7i meV at q = (0.25, 0.25, 1) in the reciprocal axes of the cell that is given, which is small enough to be an error of the meshes or the functional. In that phonon, Au has 46% of the atoms' mean square displacement, Zn 40% and Ba 14%. That displacement is 57% in the plane of a and b and 43% along c. Of the mean square motion between Au and its nearest neighbours (Zn and Au), nearly all is across the bonds. The interpolated phonons have a larger imaginary one, of 1.3i meV, which may be a real instability or the interpolation's fault. There were 3 runs, in which the phonons' mesh, the k-points and the Fermi surface's mesh stood for supercells of the following widths. At 13, 38 and 101 Å, some phonons came out imaginary between the calculated wavevectors, and λ was 0.54. At 17, 34 and 101 Å, a calculated phonon was imaginary, at 0.6i meV. At 17, 50 and 101 Å, a calculated phonon was imaginary, at 0.7i meV. The last run that gave numbers is the one at 13, 38 and 101 Å.", "The run's numbers follow all the same. They may be far off.", "Coupling: λ = 0.54, with 0.45 states per eV per atom at PBEsol's Fermi level. The phonons that couple have a logarithmic mean of 5.4 meV and a root mean square of 9.2 meV, so λ⟨ω²⟩ = 46 meV². That product goes inversely as the mass of the atoms that move, so it weighs light atoms most, and compares the strength of scattering only between crystals of like masses. The highest phonon is 20.6 meV.", "Phonons under 5.8 meV give half of λ. By wavevector, the 38% of the zone that couples most strongly gives half. The three lowest of the 15 branches give 59%. By the atoms that move, Ba gives 0.10, Au gives 0.30 and Zn gives 0.15.", "Transition: the isotropic Eliashberg equations give 0.50 K with an assumed repulsion of μ* = 0.13 at the phonons' root mean square energy, 0.82 K with 0.10 and 0.28 K with 0.16. McMillan's formula gives 0.65 K, and Allen and Dynes's 0.67 K.", "The anisotropic equations, which let the gap vary over the Fermi surface as it can in a clean crystal, and follow the density of states away from the Fermi level, give 0.52 K. At a quarter of that temperature, the middle 90% of the states at the Fermi level have gaps of 0.065 to 0.093 meV, a spread of 36% of their mean. With a transition under 1 K, that spread is unsure, and isn't among the values.", "The coupling makes the electrons 1 + λ = 1.54 times as heavy, and with that their heat capacity over the temperature is γ = 8.19 mJ/(mol K²) per formula unit. The bands alone give a plasma energy of E = 4.9 eV and a Fermi speed of v = 0.67 × 10⁶ m/s, in the mean over directions. Without defects, the London penetration depth is then ħc√(1 + λ)/E = 50 nm. Mitrović's fit gives a superconducting gap of Δ = 0.0762 meV for the isotropic transition, and so a coherence length of ħv/(πΔ(1 + λ)) = 1190 nm.", "With an eighth of the points on the mesh for the Fermi surface, λ comes out within 1%, and the transition within 0.1 K. The full mesh's density of states is within 3% of the converged one. These numbers are from the run at 13, 38 and 101 Å. At q = (0.5, 0, 0.5) in the reciprocal axes of the cell that is given, where a distortion would double the primitive cell, the phonons are merely interpolated, so an instability there could be missed. The usual correction of the interpolated phonons, from a finer mesh of k-points, couldn't be had, so they are interpolated plainly, which can put λ a fifth or more off."], "on_the_method": {"known_error": "In our tests on 11 heavy superconductors it gave 0.4 to 3.4 times the measured transition temperatures, and typically 0.8 times. Those runs had passed the checks that this one failed."}}, "run_times": {"this_property": ["PBEsol single point, 2 runs (5 atoms): 5 s (75 k-points) and 10 s (864 k-points) on 4 vCPUs (Intel Xeon).", "PBEsol relaxation (5 atoms, 400 k-points, 7 steps): 17 s on 4 vCPUs (Intel Xeon).", "PBEsol+SOC DFPT electron–phonon coupling with its ground state, Boltzmann resistivity and Eliashberg equations (5 atoms, 432 k-points, 16-point q-mesh, 8,192-point fine k- and q-mesh): 4.1 h on 60 vCPUs (Intel Xeon).", "PBEsol+SOC DFPT electron–phonon coupling with its ground state, Boltzmann resistivity and Eliashberg equations, completed despite an imaginary phonon, 2 runs (5 atoms, 32-point q-mesh, 6,912-point fine k- and q-mesh): 93 min (256 k-points) and 95 min (864 k-points) on 60 vCPUs (Intel Xeon).", "Together these used 431 vCPU-hours."]}}